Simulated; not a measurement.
{"series": "GaN with 16 X on cation sites, in a cell of 48 formula units, as a film at 0% strain", "what_changes": "the element X", "about": "These values are gathered from the members' own records, and the series may have further members that aren't given here. A pair of members is compared in the methods that have both. The methods disagree on it if two put it in opposite orders, each by more than any stated margin, and it's otherwise too close to tell if one is within that margin. Signs are counted likewise. A percentage is null where the mean size is within the margin. Agreement between methods doesn't show that they're right.", "quantities": [{"quantity": "the wurtzite phase's gap, in eV", "methods_and_checks": ["DFT, from structures that the learned potential PET-MAD proposed. Each semilocal functional has its own relaxations, and any other method is a single point on those of r²SCAN+rVV10. A film is a bulk cell, strained from its own composition's stress-free wurtzite phase. The gap counts a defect's level. The nearest checks against measurements follow. The HSE06 gap, against AlScN, AlBN, AlYN and ZnMgO films: 12% off on 13 values (mark 10%); the changes are 39% off; 7 of 8 go the right way. This missed our marks."], "members": [{"member": "Sc", "r²SCAN+rVV10": 2.93, "r²SCAN": 2.94, "PBEsol": 2.49, "LDA": 2.68, "HSE06": 3.74}, {"member": "Y", "r²SCAN+rVV10": 2.26, "r²SCAN": 2.27, "PBEsol": 1.85, "LDA": 2.0, "HSE06": 3.06}, {"member": "Gd", "r²SCAN+rVV10": 2.09, "r²SCAN": 2.1, "PBEsol": 1.67, "LDA": 1.82, "HSE06": 2.9}, {"member": "La", "r²SCAN+rVV10": 1.5, "r²SCAN": 1.52, "PBEsol": 1.12, "LDA": 1.2, "HSE06": 2.29}, {"member": "Lu", "r²SCAN+rVV10": 2.42, "r²SCAN": 2.42, "PBEsol": 1.99, "LDA": 2.2, "HSE06": 3.22}, {"member": "In", "r²SCAN+rVV10": 1.3, "r²SCAN": 1.3, "PBEsol": 0.91, "LDA": 1.08, "HSE06": 2.11}], "agreement": {"margin": 0.03, "all methods": {"on_each_member's_sign": {"agree": 6, "disagree": 0}, "on_each_pair's_order": {"agree": 15, "disagree": 0}}, "r²SCAN against r²SCAN+rVV10": {"on_each_member's_sign": {"agree": 6, "disagree": 0}, "on_each_pair's_order": {"agree": 15, "disagree": 0}, "mean_difference": 0.00833, "mean_absolute_difference_as_percent_of_the_mean_size": 0.4, "mean_absolute_difference_in_changes_between_members_as_percent_of_their_mean_size": 1.2}, "PBEsol against r²SCAN+rVV10": {"on_each_member's_sign": {"agree": 6, "disagree": 0}, "on_each_pair's_order": {"agree": 15, "disagree": 0}, "mean_difference": -0.412, "mean_absolute_difference_as_percent_of_the_mean_size": 19.8, "mean_absolute_difference_in_changes_between_members_as_percent_of_their_mean_size": 3.9}, "LDA against r²SCAN+rVV10": {"on_each_member's_sign": {"agree": 6, "disagree": 0}, "on_each_pair's_order": {"agree": 15, "disagree": 0}, "mean_difference": -0.253, "mean_absolute_difference_as_percent_of_the_mean_size": 12.2, "mean_absolute_difference_in_changes_between_members_as_percent_of_their_mean_size": 5.1}, "HSE06 against r²SCAN+rVV10": {"on_each_member's_sign": {"agree": 6, "disagree": 0}, "on_each_pair's_order": {"agree": 15, "disagree": 0}, "mean_difference": 0.803, "mean_absolute_difference_as_percent_of_the_mean_size": 38.6, "mean_absolute_difference_in_changes_between_members_as_percent_of_their_mean_size": 1.3}}}, {"quantity": "the barrier to uniform reversal by the layered hexagonal structure, in meV per formula unit", "methods_and_checks": ["DFT, from structures that the learned potential PET-MAD proposed. Each semilocal functional has its own relaxations, and any other method is a single point on those of r²SCAN+rVV10. A film is a bulk cell, strained from its own composition's stress-free wurtzite phase. A barrier is its top over the starting state, so it leaves out the larger climb from any lower structure on the way. Barriers have no measured values. The nearest checks against measurements follow, for r²SCAN+rVV10. The steepest slope of a uniform reversal's energy against its polarisation, in stress-free cells, against alloy films' coercive fields: 4.0 times as large on 9 values (mark 50%). This missed our marks. In clamped AlScN it's 6 times. Films switch by nuclei and moving walls. That slope's relative changes, against those of coercive fields: the changes are 39% off; 12 of 14 go the right way. This met our marks."], "members": [{"member": "Sc", "r²SCAN+rVV10": 319.8, "r²SCAN": 324.3, "PBEsol": 300.1, "LDA": 308.5, "HSE06": 329.1}, {"member": "Y", "r²SCAN+rVV10": 327.4, "r²SCAN": 322.8, "PBEsol": 306.0, "LDA": 321.8, "HSE06": 326.0}, {"member": "Gd", "r²SCAN+rVV10": 353.4, "r²SCAN": 343.9, "PBEsol": 330.4, "LDA": 349.4, "HSE06": 352.5}, {"member": "La", "note": "No value, as the reversed state had 1 of its 24 columns turn back."}, {"member": "Lu", "r²SCAN+rVV10": 342.3, "r²SCAN": 342.1, "PBEsol": 323.5, "LDA": 338.0, "HSE06": 358.5}, {"member": "In", "r²SCAN+rVV10": 519.9, "r²SCAN": 509.3, "PBEsol": 497.9, "LDA": 524.4, "HSE06": 520.0}], "agreement": {"margin": 2.0, "all methods": {"on_each_member's_sign": {"agree": 5, "disagree": 0}, "on_each_pair's_order": {"agree": 8, "disagree": 2}}, "r²SCAN against r²SCAN+rVV10": {"on_each_member's_sign": {"agree": 5, "disagree": 0}, "on_each_pair's_order": {"agree": 8, "disagree": 0, "too_close_to_tell": 2}, "mean_difference": -4.08, "mean_absolute_difference_as_percent_of_the_mean_size": 1.6, "mean_absolute_difference_in_changes_between_members_as_percent_of_their_mean_size": 9.3}, "PBEsol against r²SCAN+rVV10": {"on_each_member's_sign": {"agree": 5, "disagree": 0}, "on_each_pair's_order": {"agree": 10, "disagree": 0}, "mean_difference": -21.0, "mean_absolute_difference_as_percent_of_the_mean_size": 5.6, "mean_absolute_difference_in_changes_between_members_as_percent_of_their_mean_size": 2.5}, "LDA against r²SCAN+rVV10": {"on_each_member's_sign": {"agree": 5, "disagree": 0}, "on_each_pair's_order": {"agree": 10, "disagree": 0}, "mean_difference": -4.14, "mean_absolute_difference_as_percent_of_the_mean_size": 1.6, "mean_absolute_difference_in_changes_between_members_as_percent_of_their_mean_size": 7.8}, "HSE06 against r²SCAN+rVV10": {"on_each_member's_sign": {"agree": 5, "disagree": 0}, "on_each_pair's_order": {"agree": 8, "disagree": 2}, "mean_difference": 4.66, "mean_absolute_difference_as_percent_of_the_mean_size": 1.5, "mean_absolute_difference_in_changes_between_members_as_percent_of_their_mean_size": 10.7}}}, {"quantity": "the barrier on the lowest free path found, in meV per formula unit", "methods_and_checks": ["DFT, from structures that the learned potential PET-MAD proposed. Each semilocal functional has its own relaxations, and any other method is a single point on those of r²SCAN+rVV10. A film is a bulk cell, strained from its own composition's stress-free wurtzite phase. A barrier is its top over the starting state, so it leaves out the larger climb from any lower structure on the way. On a free path the rows of atoms needn't reverse in step, so its barrier depends on the cell's size. The main method is r²SCAN+rVV10. The other methods have only the saddle that is highest in the main one. Barriers have no measured values. The nearest checks against measurements follow, for r²SCAN+rVV10. The steepest slope of a uniform reversal's energy against its polarisation, in stress-free cells, against alloy films' coercive fields: 4.0 times as large on 9 values (mark 50%). This missed our marks. In clamped AlScN it's 6 times. Films switch by nuclei and moving walls. That slope's relative changes, against those of coercive fields: the changes are 39% off; 12 of 14 go the right way. This met our marks."], "members": [{"member": "Sc", "r²SCAN+rVV10": 87.6, "r²SCAN": 83.4, "PBEsol": 81.8, "LDA": 86.9, "HSE06": 81.8}, {"member": "Y", "r²SCAN+rVV10": 50.5, "r²SCAN": 45.6, "PBEsol": 48.3, "LDA": 52.2, "HSE06": 42.9}, {"member": "Gd", "r²SCAN+rVV10": 49.7, "r²SCAN": 44.0, "PBEsol": 47.8, "LDA": 53.1, "HSE06": 38.8}, {"member": "La", "note": "No value, for a reason that its own record gives."}, {"member": "Lu", "r²SCAN+rVV10": 74.0, "r²SCAN": 68.8, "PBEsol": 69.8, "LDA": 75.3, "HSE06": 63.4}, {"member": "In", "r²SCAN+rVV10": 109.6, "r²SCAN": 102.9, "PBEsol": 102.5, "LDA": 110.1, "HSE06": 101.2}], "agreement": {"margin": 2.0, "all methods": {"on_each_member's_sign": {"agree": 5, "disagree": 0}, "on_each_pair's_order": {"agree": 9, "disagree": 0, "too_close_to_tell": 1}}, "r²SCAN against r²SCAN+rVV10": {"on_each_member's_sign": {"agree": 5, "disagree": 0}, "on_each_pair's_order": {"agree": 9, "disagree": 0, "too_close_to_tell": 1}, "mean_difference": -5.34, "mean_absolute_difference_as_percent_of_the_mean_size": 7.2, "mean_absolute_difference_in_changes_between_members_as_percent_of_their_mean_size": 3.7}, "PBEsol against r²SCAN+rVV10": {"on_each_member's_sign": {"agree": 5, "disagree": 0}, "on_each_pair's_order": {"agree": 9, "disagree": 0, "too_close_to_tell": 1}, "mean_difference": -4.24, "mean_absolute_difference_as_percent_of_the_mean_size": 5.7, "mean_absolute_difference_in_changes_between_members_as_percent_of_their_mean_size": 8.9}, "LDA against r²SCAN+rVV10": {"on_each_member's_sign": {"agree": 5, "disagree": 0}, "on_each_pair's_order": {"agree": 9, "disagree": 0, "too_close_to_tell": 1}, "mean_difference": 1.24, "mean_absolute_difference_as_percent_of_the_mean_size": 2.0, "mean_absolute_difference_in_changes_between_members_as_percent_of_their_mean_size": 6.0}, "HSE06 against r²SCAN+rVV10": {"on_each_member's_sign": {"agree": 5, "disagree": 0}, "on_each_pair's_order": {"agree": 9, "disagree": 0, "too_close_to_tell": 1}, "mean_difference": -8.66, "mean_absolute_difference_as_percent_of_the_mean_size": 11.7, "mean_absolute_difference_in_changes_between_members_as_percent_of_their_mean_size": 8.4}}}, {"quantity": "the polarisation that reverses by the layered hexagonal structure, in μC/cm²", "methods_and_checks": ["DFT, from structures that the learned potential PET-MAD proposed. Each semilocal functional has its own relaxations, and any other method is a single point on those of r²SCAN+rVV10. A film is a bulk cell, strained from its own composition's stress-free wurtzite phase. The nearest checks against measurements follow, for r²SCAN+rVV10. The polarisation, against the remanent one of AlScN, AlBN, AlYN, AlGdN, GaScN and ZnMgO films: 7% off on 15 values (mark 10%); the changes are 37% off; 6 of 6 go the right way. This met our marks."], "members": [{"member": "Sc", "r²SCAN+rVV10": 116.5, "r²SCAN": 116.6, "PBEsol": 116.8, "LDA": 118.6}, {"member": "Y", "r²SCAN+rVV10": 106.1, "r²SCAN": 106.0, "PBEsol": 106.1, "LDA": 107.8}, {"member": "Gd", "r²SCAN+rVV10": 107.7, "r²SCAN": 107.3, "PBEsol": 107.5, "LDA": 109.5}, {"member": "La", "note": "No value, as the reversed state had 1 of its 24 columns turn back."}, {"member": "Lu", "r²SCAN+rVV10": 111.5, "r²SCAN": 111.4, "PBEsol": 111.7, "LDA": 113.8}, {"member": "In", "r²SCAN+rVV10": 124.0, "r²SCAN": 123.3, "PBEsol": 123.9, "LDA": 126.5}], "agreement": {"margin": 0.3, "all methods": {"on_each_member's_sign": {"agree": 5, "disagree": 0}, "on_each_pair's_order": {"agree": 10, "disagree": 0}}, "r²SCAN against r²SCAN+rVV10": {"on_each_member's_sign": {"agree": 5, "disagree": 0}, "on_each_pair's_order": {"agree": 10, "disagree": 0}, "mean_difference": -0.24, "mean_absolute_difference_as_percent_of_the_mean_size": 0.2, "mean_absolute_difference_in_changes_between_members_as_percent_of_their_mean_size": 4.3}, "PBEsol against r²SCAN+rVV10": {"on_each_member's_sign": {"agree": 5, "disagree": 0}, "on_each_pair's_order": {"agree": 10, "disagree": 0}, "mean_difference": 0.04, "mean_absolute_difference_as_percent_of_the_mean_size": 0.1, "mean_absolute_difference_in_changes_between_members_as_percent_of_their_mean_size": 2.9}, "LDA against r²SCAN+rVV10": {"on_each_member's_sign": {"agree": 5, "disagree": 0}, "on_each_pair's_order": {"agree": 10, "disagree": 0}, "mean_difference": 2.08, "mean_absolute_difference_as_percent_of_the_mean_size": 1.8, "mean_absolute_difference_in_changes_between_members_as_percent_of_their_mean_size": 4.7}}}]}